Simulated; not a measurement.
{"formula": "La4Rh3Au", "space_group": "Pmm2", "property": "Mössbauer parameters", "of": {"nucleus": "197Au"}, "method": {"name": "r²SCAN", "program": "dft", "known_error": "Those of linear gold(I) were 11 to 38% too small, and those of square-planar gold(III) up to 1.9 mm/s off, most of all where the measured one is near zero."}, "notes": ["Spin–orbit coupling is left out, which can move the gradients at and beside Au. In our tests it moved some heavy elements' by next to nothing, and Bi's in Bi₂Se₃ by over half.", "The line was fitted to shifts from −1.47 to +2.45 mm/s, so one outside that range may be further off."], "values": {"sites": {"Au": {"isomer_shift_mm_per_s": null, "quadrupole_splitting_mm_per_s": 2.34, "Vzz_1e21_V_per_m2": 21.8, "asymmetry": 0.23, "Vzz_axis": "along a"}}}, "structure": {"cell": {"a": 3.997, "b": 4.561, "c": 10.78}, "sites": [["La", "1a", 0, 0, 0], ["La", "1b", 0, 0.5, 0.2957], ["La", "1c", 0.5, 0, 0.5027], ["La", "1d", 0.5, 0.5, 0.7686], ["Rh", "1a", 0, 0, 0.7444], ["Rh", "1b", 0, 0.5, 0.5523], ["Rh", "1c", 0.5, 0, 0.2388], ["Au", "1d", 0.5, 0.5, 0.066]], "relaxed_in": "r²SCAN", "starting_structure": "a calculated one from the Alexandria database"}, "ground_state": {"method": "r²SCAN", "program": "dft", "energy_above_hull_meV_per_atom": 30, "magnetic_order": "none"}, "notes_on_the_results": {"notes": ["The parameters are for atoms at rest. Velocities are for the γ ray of 77.3 keV. The splitting has the sign of eQVzz, for the ground level's tabulated quadrupole moment Q of +547 mb (Stone, IAEA, INDC(NDS)-0833, 2021).", "At Au the isomer shift comes out as +7.77 mm/s.", "By Löwdin's projections in the DFT code, Au's d orbitals hold 9.56 electrons, and dxy + dx²−y² − (dxz + dyz)/2 − dz² is −0.01, with z along the axis of Vzz. These counts move charge from anions to cations, so they compare only between sites with like neighbours, and to about 0.03 electron. A positive imbalance makes Vzz more positive, but uneven p orbitals, which aren't counted, often outweigh it.", "The isomer shift is against a source in Pt, from the density at the nucleus by a straight line that is fitted to the measured shifts of 12 sites. It misses those by nearly a fifth of their range, so the shift isn't given as a value."]}, "run_times": {"this_property": ["r²SCAN single point with electric field gradients (8 atoms, 1,950 k-points): 56 s on 16 vCPUs (Intel Xeon).", "r²SCAN single point with electric field gradients on a coarser k-mesh as a check (8 atoms, 960 k-points): 2.3 min on 4 vCPUs (Intel Xeon).", "r²SCAN single point (8 atoms, 432 k-points): 48 s on 4 vCPUs (AMD EPYC).", "Together these used 27 vCPU-minutes."]}}